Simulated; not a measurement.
{"formula": "La2Mn2O7", "space_group": "Fd-3m", "property": "dielectric response", "method": {"name": "r²SCAN+U (U = 1.7 eV on Mn) finite displacements for the vibrations and the Born charges, by forces and Berry phases, and HSE06 perturbation theory for the electronic permittivity, at 0 K, in its magnetic order", "program": "dft", "known_error": "In our tests of this method on magnetic insulators in which HSE06 gave a value, most of them with a U, the electronic permittivity was typically 5% from the measured one (12 crystals, whose mean errors reached 10%), and the static one typically 7% (15, many measured at room temperature, whose mean errors reached 21%)."}, "notes": ["Perturbation theory here doesn't take r²SCAN with spin, so the electronic permittivity is HSE06's, on the same structure.", "The indices and the reflectance, at normal incidence, hold well below the gap and above the vibrations, and the polarisability is by Clausius and Mossotti's relation.", "Tensors have x along a and y in the plane of a and b, and a Born tensor is that of the atom at its site's listed position, with a row for each direction of the field. An element's sites are numbered in the structure's order.", "The listed frequencies are harmonic, at Γ and transverse, with each degenerate set given once. Stability away from Γ wasn't calculated.", "The remaining notes are on the crystal's structure and ground state.", "In our tests on oxides, the gap in r²SCAN with a U missed measured ones by 0.5 eV on average, and was about as often too wide as too narrow.", "r²SCAN+U can choose the wrong magnetic order, or give one to a crystal that really has none."], "caution": "Some of these results are doubtful; see the notes after them.", "structure": {"origin_choice": 2, "cell": {"a": 10.285}, "sites": [["La", "16c", 0, 0, 0], ["Mn", "16d", 0.5, 0.5, 0.5], ["O", "8a", 0.125, 0.125, 0.125], ["O", "48f", 0.4286, 0.125, 0.125]], "relaxed_in": "r²SCAN+U (U = 1.7 eV on Mn)", "starting_structure": "a guess, made by putting other elements into another crystal's structure, and relaxing or resizing it with learned potentials"}, "values": {"static_permittivity": 23.7, "electronic_permittivity": 6.73, "ionic_permittivity": 17.0, "refractive_index": 2.59, "principal_refractive_indices": [2.595, 2.595, 2.595], "birefringence": 0.0, "reflectance_below_the_gap": 0.197, "electronic_polarisability_Å3_per_formula_unit": 21.3, "static_permittivity_tensor": [[23.7, 0, 0], [0, 23.7, 0], [0, 0, 23.7]], "electronic_permittivity_tensor": [[6.73, 0, 0], [0, 6.73, 0], [0, 0, 6.73]], "born_charges_e": [{"site": "La", "mean": 4.12, "tensor": [[4.12, 0.27, 0.27], [0.27, 4.12, 0.27], [0.27, 0.27, 4.12]]}, {"site": "Mn", "mean": 4.99, "tensor": [[4.99, -0.17, -0.17], [-0.17, 4.99, -0.17], [-0.17, -0.17, 4.99]]}, {"site": "O1", "mean": -2.88}, {"site": "O2", "mean": -2.56, "tensor": [[-1.71, 0, 0], [0, -2.98, -1.42], [0, -1.42, -2.98]]}], "infrared_active_frequencies_cm-1": [121, 141, 273, 323, 401, 434, 468], "permittivity_that_each_adds": [0.84, 1.97, 1.45, 9.21, 2.59, 0.86, 0.09], "other_optical_frequencies_cm-1": [36, 106, 208, 266, 276, 278, 299, 321, 325, 353, 431, 456, 471, 479, 498, 500, 576, 595], "highest_polar_longitudinal_frequency_cm-1": 620}, "ground_state": {"method": "r²SCAN+U", "program": "dft", "energy_above_hull_meV_per_atom": 80, "magnetic_order": "ferromagnetic"}, "notes_on_the_results": {"notes": ["Of the 17.0 that the ions add to the mean permittivity, 9.21 comes from the vibration at 323 cm⁻¹ (kinetic energy 60% O and 40% Mn), 2.59 from that at 401 cm⁻¹ (80% O and 19% Mn) and 1.97 from that at 141 cm⁻¹ (78% La and 13% Mn). The lowest vibration that adds 0.1 or more is at 121 cm⁻¹ (44% La, 33% Mn and 23% O), and adds 0.84. The polar vibrations' mean frequency, weighted by what each adds and taken over inverse squares, is 244 cm⁻¹.", "The lowest optical vibration's kinetic energy is 98% La, and the highest one's 100% O.", "Where the gap without exact exchange is narrow or closed, as it is here, HSE06's electronic permittivity can be far off.", "The structure's symmetry forbids piezoelectricity.", "For comparison, the crystal was relaxed again and calculated wholly in PBEsol, with a U of 3.9 eV on Mn. Its volume there is 0.9% smaller. Its gap on the k-mesh is then 0.79 eV. That gives a mean electronic permittivity of 8.59 and a static one of 23.0, with the lowest vibration at 38 cm⁻¹. That relaxation, and any run in PBEsol with phonons or Berry phases, count in this record's times, but not in its values.", "The remaining notes are on the crystal's structure and ground state.", "Another structure of this formula, one from our own calculations in space group Cmc2_1, lies 63 meV per atom below the crystal.", "The gap depends on the magnetic order: on the k-points of the final runs in r²SCAN+U, an order with opposed spins at +7.8 meV per Mn has a gap about 0.3 eV wider than the given order's."]}, "run_times": {"this_property": ["r²SCAN+U finite-difference Γ-point phonons with their ground state (22 atoms, 5×5×5 k-mesh, spin-polarised): 4.9 min on 16 vCPUs (Intel Xeon).", "r²SCAN+U single point with Berry-phase polarisation (22 atoms, 5×5×5 k-mesh, spin-polarised): 27 s on 4 vCPUs (Intel Xeon).", "r²SCAN+U single point with Berry-phase polarisation, 6 runs (22 atoms, 5×5×5 k-mesh, spin-polarised): 25 to 57 s each on 16 vCPUs (Intel Xeon), summing to 4.4 min.", "HSE06 single point (22 atoms, 3×3×3 k-mesh, spin-polarised): 41 s on 16 vCPUs (Intel Xeon).", "HSE06 DFPT permittivity and Born charges with their ground state (22 atoms, 3×3×3 k-mesh, further k-points of its own for the field's response, spin-polarised): 3.5 min on 32 vCPUs (Intel Xeon).", "PBEsol+U single point, 3 runs (22 atoms, spin-polarised): from 16 s (4×4×4 k-mesh) to 27 s (6×6×6 k-mesh) on 4 vCPUs (Intel Xeon), summing to 61 s.", "PBEsol+U relaxation (22 atoms, 4×4×4 k-mesh, spin-polarised, 5 steps): 29 s on 4 vCPUs (Intel Xeon).", "PBEsol+U single point with band energies (22 atoms, 5×5×5 k-mesh, bands at 33 k-points, spin-polarised): 13 s on 16 vCPUs (Intel Xeon).", "PBEsol+U single point with band energies (22 atoms, 5×5×5 k-mesh, bands at 6 k-points, spin-polarised): 21 s on 4 vCPUs (Intel Xeon).", "PBEsol+U DFPT Γ-point phonons, permittivity and Born charges with their ground state (22 atoms, 5×5×5 k-mesh, further k-points of its own for the field's response, spin-polarised): 2.9 min on 16 vCPUs (Intel Xeon).", "Together these used 5.5 vCPU-hours."]}}